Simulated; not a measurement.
{"formula": "ErAuSn", "space_group": "F-43m", "property": "surface energy and band edges", "of": {"face": "(1 0 0)", "termination": "half a plane of Au, with ErSn at 1.66 Å beneath it as cut"}, "method": {"name": "r²SCAN on a slab, with HSE06 for the band edges that are marked so", "program": "our DFT code", "known_error": "In our tests on ten faces, ionisation energies were on average 0.4 eV off in HSE06 and 0.8 in r²SCAN, and up to 1.1 and 1.7 too low (MgO), and seven faces' affinities 0.3 and 0.4 eV off on average, and up to 0.9 and 1.2; the surface energy is untested."}, "notes": ["The band edges given are the crystal's own.", "The surface stress is rough: in our test on one face of a metal, it went from 0.8 to 1.9 N/m with the mesh and the thickness.", "The cut leaves half of one plane on each side, and a face that ends in a whole plane can have very different values.", "The cut breaks 9.1 Au–Sn (2.87 Å), 9.1 Er–Au (2.87 Å) and 9.1 Er–Sn (3.32 Å) bonds per nm², for the two new faces together.", "The band edges leave out the 4f levels of Er, which may really lie in the gap and set the ionisation energy or the affinity.", "The slab is bare and stoichiometric. A learned potential (PET-OMat) chose its cut and starting positions, from which r²SCAN relaxed it, with its middle held. A reconstruction may have been missed.", "The remaining notes are on the crystal's structure and ground state.", "Er is calculated as trivalent, with its 4f electrons held in the core, so their moment and levels are left out. Its PAW file is pslibrary's, regenerated with an added f projector that was set by agreement with VASP.", "In an intermetallic compound, boride, carbide or silicide of a transition metal, the gap in r²SCAN can be too wide as well as too narrow.", "With spin–orbit coupling a gap in r²SCAN is usually too narrow, so it needn't be nearer the real one than the gap without.", "The ground state's values with spin–orbit coupling are our DFT code's without it, plus the changes that VASP finds in r²SCAN, since our DFT code can't add it with our PAW files that hold 4f electrons in the core."], "caution": "Some of these results are doubtful; see the notes after them.", "structure": {"cell": {"a": 6.639}, "sites": [["Er", "4a", 0, 0, 0], ["Au", "4c", 0.25, 0.25, 0.25], ["Sn", "4b", 0.5, 0.5, 0.5]], "relaxed_in": "r²SCAN", "starting_structure": "a measured one from the Crystallography Open Database", "slab": {"atoms": 42, "thickness_A": 23.2, "surface_cell": {"a": 6.64, "b": 6.64, "gamma": 90.0}}}, "values": {"surface_energy_J_per_m2": 1.27, "ionisation_energy_eV": 3.89, "electron_affinity_eV": 3.77, "ionisation_energy_hse06_eV": 3.88, "electron_affinity_hse06_eV": 3.69, "work_function_eV": 3.73, "gap_at_face_eV": 0.0, "tensile_surface_stress_averaged_over_directions_N_per_m": 0.2, "outer_atoms_move_out_from_slab_middle_A": {"Au": -0.52}}, "ground_state": {"method": "r²SCAN", "program": "our DFT code", "energy_above_hull_meV_per_atom": 0, "magnetic_order_without_4f_moments": "none"}, "notes_on_the_results": {"notes": ["The face has states of its own at the Fermi level. Moments or a larger reconstruction could open a gap and lower the energy.", "HSE06 was run on a mesh that is coarse for a slab with no gap, so its band edges are less sure.", "The values leave out spin–orbit coupling, which takes the crystal's gap from 0.12 to 0.00 eV, and can move both band edges. If it inverts the bands, the real face may have states that cross the gap."]}, "run_times": {"this_property": ["The learned potential PET-OMat, first guess at the structure, which DFT may not use (3 atoms): 8 s on 4 vCPUs (AMD EPYC).", "The learned potential PET-OMat, screening and relaxations of candidate slabs, 4 runs (at most 128 atoms): from 27 s (1 face) to 1.7 min (8 faces) on 16 vCPUs (AMD EPYC), summing to 3.8 min.", "Our DFT code, r²SCAN single point, 13 runs: from 10 s (3 atoms, 324 k-points) to 94 s (3 atoms, 3,024 k-points) on 4 vCPUs (AMD EPYC), summing to 8.7 min.", "Our DFT code, r²SCAN single point, 14 runs: from 27 s (30 atoms, 25 k-points, cell with vacuum) to 7.8 min (66 atoms, 48 k-points, cell with vacuum) on 16 vCPUs (AMD EPYC), summing to 29 min.", "Our DFT code, r²SCAN relaxation in a fixed cell, 8 runs (cell with vacuum): from 31 s (30 atoms, 16 k-points, 5 steps) to 3.7 min (66 atoms, 24 k-points, 4 steps) on 16 vCPUs (AMD EPYC), summing to 11 min.", "Our DFT code, r²SCAN single point with band energies (42 atoms, 25 k-points, bands at 16 k-points, cell with vacuum): 44 s on 16 vCPUs (AMD EPYC).", "Our DFT code, r²SCAN single point with band energies (3 atoms, 6×6×6 k-mesh, bands at 1 k-point): 5 s on 4 vCPUs (AMD EPYC).", "Our DFT code, HSE06 single point, 3 runs: from 9 s (3 atoms, 6×6×6 k-mesh) to 21 min (21 atoms, 20 k-points, cell with vacuum) on 16 vCPUs (AMD EPYC), summing to 34 min.", "Our DFT code, HSE06 single point (48 atoms, 10 k-points, cell with vacuum): 76 min on 32 vCPUs (AMD EPYC).", "Together these used 62 vCPU-hours.", "These runs were for 6 cuts of its faces together."]}}